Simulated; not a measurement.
{"formula": "Mg2Rh5GaB2", "space_group": "P4/mbm", "property": "vacancy", "of": {"defect": "Mg vacancy", "charge": 0}, "method": {"name": "r²SCAN supercell, relaxed in a fixed cell", "program": "dft", "known_error": "In 25 pure metals the vacancy's energy was 0.3 eV from the measured one on average and up to 1.1 eV off; no alloy or metallic compound was checked, and of magnetic compounds only two oxides, whose O vacancies were 0.3 and 0.9 eV too high."}, "notes": ["It is in a supercell of 80 atoms that repeats every 11.0 Å.", "In the compound the chemical potential of Mg is at most its element's, and wherever it is lower, the vacancy costs less by as much."], "structure": {"cell": {"a": 9.333, "c": 2.91}, "sites": [["Mg", "4g", 0.1758, 0.6758, 0], ["Rh", "2c", 0, 0.5, 0.5], ["Rh", "8j", 0.0711, 0.2152, 0.5], ["Ga", "2a", 0, 0, 0], ["B", "4g", 0.3736, 0.8736, 0]], "relaxed_in": "r²SCAN", "starting_structure": "a calculated one from the Materials Cloud three-dimensional crystals database, as copied in the data set Massive Atomic Diversity"}, "values": {"formation_energy_with_its_atom_put_in_its_element_eV": 2.94, "the_same_with_no_atom_moved_eV": 3.1, "element_as": "hcp Mg (space group P6_3/mmc)", "change_of_net_moment_muB": 0.0}, "ground_state": {"method": "r²SCAN", "program": "dft", "energy_above_hull_meV_per_atom": 0, "magnetic_order": "none"}, "notes_on_the_results": {"notes": ["Relaxing moves the nearest atoms: 3 B by 0.03 Å inwards on average; 10 Rh by 0.01 Å outwards on average; 2 Mg by 0.16 Å inwards.", "A learned potential (PET-OMat) gave DFT its first guess, and found no other low minimum by pushing the atoms around this vacancy."]}, "run_times": {"this_property": ["The learned potential PET-OMat, relaxations of a supercell with a vacancy (79 atoms, 1 defect position): 32 s on 16 vCPUs (AMD EPYC).", "r²SCAN relaxation in a fixed cell, 2 runs (3×3×3 k-mesh): 87 s (80 atoms, 4 steps) and 92 s (79 atoms, 5 steps) on 16 vCPUs (Intel Xeon).", "r²SCAN single point, 5 runs: from 35 s (20 atoms, 576 k-points) to 5.2 min (79 atoms, 3×3×3 k-mesh, spin-polarised) on 16 vCPUs, summing to 11 min.", "r²SCAN single point (20 atoms, 108 k-points): 15 s on 4 vCPUs (Intel Xeon).", "Together these used 3.9 vCPU-hours.", "Its runs, timed or not, include those on the perfect crystal, but not any shared ones behind its element's energy."]}}